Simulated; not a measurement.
{"material": "amorphous SiO₂/largely crystalline HfO₂ with an oxide layer of 75% Sc and 25% Ga", "family": "dipole layers between amorphous silica and largely crystalline hafnia", "design": {"dopant": "Ga", "codopant": "Sc", "share": 75}, "added_cations_1e14_per_cm2": {"Ga": 1.81, "Sc": 5.44}, "method": "Learned potentials made this structure. NEP89 quenched the two films, and PET-MAD relaxed them, and then, with every mass set to 25 u, melted the middle of the stack at 5000 K, held it at 3200 K for 4.5 ps, cooled it to 1400 K in 9 ps and then to 100 K, and relaxed it. r²SCAN at 500 eV (PAW, Γ point, dipole correction) then relaxed it for up to 12 steps, towards 0.12 eV/Å. Atoms tagged 0 stayed where the potentials put them, and those tagged 2 moved as one body. The undoped stacks' and crystalline oxides' values were calculated beforehand in the DFT code, with the same PAW files. A threshold shift is the vacuum step of a blank, which is the same stack with a layer of HfO₂, less this stack's.", "check_against_measurements": "This method missed its check: for six elements, differences between mean shifts were 0.32 V off, where 0.25 was allowed and predicting no change gives 0.44. That supports a large change's direction, and not its size. The other quantities are unchecked. No measured shift was compared for Ga. Measured with Sc alone, in other stacks: −0.05 V for a whole film of its oxide, with fixed charge taken out (Adachi et al., ECS Transactions 11(4), 157, 2007).", "limits": "There is no silicon channel, gate metal or fixed charge, and the layer was put at the interface by hand. The potentials have no explicit long-range electrostatics. PET-MAD's energies favour large dipoles more than r²SCAN's do, so it probably exaggerates differences between layers. The slab's free faces can set its gap. The melt's height is fixed by an assumed volume for each oxide, which the added thickness mostly repeats.", "note": "This is one small glass. Its step scatters from glass to glass by 0.6 to 1.2 V, depending on the layer, so only the mean of many is a prediction. A state's shares are as the DFT code divides it among the atoms, and another division would give other shares.", "zero_of_the_shifts": "The blank only adds HfO₂ to HfO₂, which should shift nothing, yet its vacuum step lies 0.26 ± 0.05 V from that of the stack with no layer, for an unknown cause. So the zero of these shifts is unsure by about that much, and those from the blank were mostly more negative than the measured ones. This layer's mean shift is negative from the blank and positive from the stack with no layer, so the calculation doesn't show which way it moves a threshold.", "threshold_shift_of_all_cells_V": {"mean": -0.206, "standard_error": 0.065, "cells": 125, "mean_from_the_stack_with_no_layer": 0.062}, "r2SCAN": {"vacuum_step_hafnia_less_silica_eV": -0.836, "slab_gap_eV": 4.039, "highest_filled_state_shares": {"O": 0.96, "Si": 0.0, "Hf": 0.04, "Sc": 0.0, "Ga": 0.0}, "lowest_empty_state_shares": {"O": 0.4, "Si": 0.03, "Hf": 0.2, "Sc": 0.33, "Ga": 0.04}, "threshold_shift_V": -0.132, "largest_force_left_eV_per_angstrom": 0.073, "dopants": {"Ga": {"effective_coordination_number": 4.34, "oxygen_bond_angstrom": 1.895, "share_of_its_oxygens_on_Si": 0.56, "share_of_its_oxygens_on_Hf": 0.56}, "Sc": {"effective_coordination_number": 4.85, "oxygen_bond_angstrom": 2.066, "share_of_its_oxygens_on_Si": 0.64, "share_of_its_oxygens_on_Hf": 0.54}}, "Si_O_Si_bridges": 39, "oxygens_on_one_Si": 18, "O_O_bonds": 0}, "structure_from_the_learned_potentials": {"cell_angstrom": [10.5, 10.5, 29.0], "elements": "O O O Si O O Si O O Si Si Si O O Si Si O Si O Si O Si Si Si O O Si O Si O O O Si Si O O Si O O Si O O Si O O O O O O O O O O Si O Si Si O O Si O O O O O O O O Si O O O O Hf Hf O O O O O O O O Hf Hf O O Hf O O O Hf O O O O Hf Hf O O O O Hf O Hf O O O Hf O Hf Hf O O O O O Hf Hf Hf O O O Hf Hf O O Hf O Hf O O O Hf O Hf O O O O Hf O Hf O O O Sc O O Sc Sc O O Ga O Sc Sc Sc O Ga O O O O", "tags": "01101111001111000100001000001101110101111011110100001100111001111000101021211221222121121211111111222211122221221211122112212211122222112112221111111111111111111111", "positions_angstrom": [[9.99, 1.163, 5.61], [6.563, 1.298, 11.123], [2.265, 0.393, 12.027], [6.334, 0.602, 7.4], [10.18, 8.307, 9.603], [7.299, 2.9, 13.086], [6.342, 4.469, 15.98], [0.804, 0.244, 9.914], [8.33, 4.993, 8.103], [7.31, 4.896, 9.367], [0.833, 1.871, 9.333], [4.698, 8.689, 10.164], [7.662, 9.667, 15.054], [0.12, 2.535, 10.647], [10.016, 8.405, 7.991], [2.273, 7.023, 7.22], [2.165, 5.665, 6.322], [7.516, 6.634, 11.772], [5.89, 4.426, 8.686], [10.462, 2.546, 6.399], [2.137, 4.033, 8.392], [7.879, 7.685, 6.177], [3.78, 4.098, 12.04], [8.198, 4.75, 6.486], [9.816, 9.944, 7.49], [5.176, 10.099, 6.848], [4.969, 8.501, 7.07], [7.59, 0.715, 6.382], [4.718, 0.663, 14.952], [6.937, 6.19, 10.32], [8.616, 7.689, 7.614], [4.679, 2.749, 11.999], [6.084, 2.085, 12.445], [9.502, 8.896, 10.941], [2.608, 6.528, 8.745], [8.095, 3.903, 10.338], [9.007, 10.452, 6.165], [1.4, 3.407, 15.459], [3.104, 4.606, 10.676], [7.065, 10.493, 10.364], [0.947, 1.841, 13.496], [3.49, 7.952, 6.626], [4.68, 6.832, 12.598], [6.324, 7.192, 12.835], [8.669, 10.291, 10.622], [2.674, 3.901, 13.197], [8.546, 9.016, 5.413], [6.584, 2.818, 15.816], [6.987, 0.029, 8.765], [0.841, 7.789, 7.27], [8.214, 6.169, 5.643], [1.482, 3.083, 6.039], [4.233, 7.551, 11.211], [1.279, 3.397, 13.836], [6.249, 7.796, 6.332], [5.566, 3.624, 7.288], [2.081, 5.189, 9.558], [3.731, 7.168, 13.817], [2.492, 1.774, 9.562], [2.477, 4.132, 6.807], [10.492, 2.224, 7.982], [3.464, 1.724, 14.886], [6.051, 9.311, 10.819], [3.524, 9.803, 9.973], [4.835, 5.243, 12.433], [5.664, 2.043, 7.6], [4.088, 3.887, 6.659], [4.992, 8.235, 8.659], [2.431, 0.359, 10.433], [6.736, 4.058, 6.239], [0.614, 5.348, 10.178], [9.41, 3.754, 6.056], [3.476, 0.504, 21.573], [8.524, 0.545, 19.479], [2.063, 5.761, 22.058], [7.29, 5.56, 15.22], [10.432, 9.288, 12.207], [8.684, 2.262, 23.537], [8.686, 9.258, 23.539], [2.134, 9.302, 19.863], [0.948, 0.511, 21.772], [6.199, 4.012, 21.773], [0.626, 9.262, 23.584], [3.213, 7.606, 19.329], [9.98, 0.51, 23.165], [4.519, 2.856, 18.115], [7.278, 7.455, 17.977], [2.064, 9.261, 22.058], [6.769, 4.466, 17.596], [8.685, 5.762, 23.54], [4.766, 4.646, 15.748], [8.989, 3.612, 19.434], [10.247, 4.188, 17.994], [8.965, 0.644, 13.188], [7.812, 5.697, 19.863], [10.08, 2.007, 19.881], [1.209, 0.635, 19.33], [3.361, 4.051, 19.422], [8.727, 7.505, 21.58], [3.434, 9.259, 23.531], [8.728, 0.506, 21.582], [0.625, 2.262, 23.586], [7.988, 1.695, 14.625], [2.179, 5.75, 19.878], [9.66, 9.536, 14.341], [6.2, 0.513, 21.772], [3.474, 4.008, 21.575], [0.946, 4.011, 21.77], [4.727, 7.511, 23.16], [10.366, 6.999, 18.693], [7.316, 9.262, 22.065], [2.062, 2.262, 22.057], [7.681, 9.238, 20.027], [5.873, 2.261, 23.586], [4.738, 8.63, 18.788], [3.837, 9.855, 14.524], [2.534, 7.297, 17.354], [4.727, 0.51, 23.158], [9.98, 4.01, 23.164], [10.342, 2.44, 16.644], [0.122, 4.359, 13.204], [0.949, 7.51, 21.772], [6.201, 7.512, 21.774], [0.984, 5.858, 17.551], [4.727, 4.011, 23.159], [5.874, 5.761, 23.587], [9.024, 7.545, 14.403], [6.373, 2.14, 17.778], [9.574, 0.836, 15.666], [7.314, 2.262, 22.064], [3.432, 2.259, 23.528], [3.434, 5.762, 23.529], [0.627, 5.76, 23.584], [9.98, 7.51, 23.164], [8.577, 2.244, 17.813], [8.714, 7.592, 19.456], [3.476, 7.507, 21.573], [7.297, 2.424, 19.873], [10.053, 9.952, 18.986], [8.725, 4.009, 21.582], [7.315, 5.762, 22.066], [5.874, 9.263, 23.586], [9.277, 5.395, 14.494], [5.367, 0.581, 16.421], [1.128, 9.641, 14.71], [2.28, 2.339, 19.952], [7.038, 7.812, 14.83], [8.376, 7.94, 11.506], [1.282, 1.35, 17.512], [9.779, 4.359, 11.214], [10.485, 0.881, 11.92], [4.671, 5.776, 19.255], [0.169, 5.923, 15.779], [6.351, 5.95, 18.643], [5.83, 1.031, 13.762], [6.048, 9.161, 17.547], [3.394, 3.316, 16.303], [3.457, 8.05, 15.516], [8.5, 5.578, 12.486], [2.234, 0.4, 13.974], [2.436, 4.39, 17.67], [5.366, 8.053, 15.964], [6.924, 0.32, 18.268], [9.105, 3.375, 15.161]]}, "structure_after_r2SCAN": {"cell_angstrom": [10.5, 10.5, 29.0], "elements": "O O O Si O O Si O O Si Si Si O O Si Si O Si O Si O Si Si Si O O Si O Si O O O Si Si O O Si O O Si O O Si O O O O O O O O O O Si O Si Si O O Si O O O O O O O O Si O O O O Hf Hf O O O O O O O O Hf Hf O O Hf O O O Hf O O O O Hf Hf O O O O Hf O Hf O O O Hf O Hf Hf O O O O O Hf Hf Hf O O O Hf Hf O O Hf O Hf O O O Hf O Hf O O O O Hf O Hf O O O Sc O O Sc Sc O O Ga O Sc Sc Sc O Ga O O O O", "tags": "01101111001111000100001000001101110101111011110100001100111001111000101021211221222121121211111111222211122221221211122112212211122222112112221111111111111111111111", "positions_angstrom": [[9.99, 1.163, 5.61], [6.652, 1.356, 11.076], [2.249, 0.494, 11.998], [6.334, 0.602, 7.4], [10.203, 8.32, 9.596], [7.446, 3.025, 12.954], [6.379, 4.659, 15.86], [0.806, 0.258, 9.897], [8.33, 4.993, 8.103], [7.31, 4.896, 9.367], [0.82, 1.881, 9.334], [4.709, 8.736, 10.153], [7.793, 9.612, 15.458], [0.093, 2.543, 10.635], [10.016, 8.405, 7.991], [2.273, 7.023, 7.22], [2.165, 5.665, 6.322], [7.518, 6.709, 11.733], [5.89, 4.426, 8.686], [10.462, 2.546, 6.399], [2.137, 4.033, 8.392], [7.879, 7.685, 6.177], [3.873, 4.165, 11.958], [8.198, 4.75, 6.486], [9.816, 9.944, 7.49], [5.176, 10.099, 6.848], [4.969, 8.501, 7.07], [7.59, 0.715, 6.382], [4.743, 0.847, 14.821], [6.942, 6.208, 10.298], [8.616, 7.689, 7.614], [4.807, 2.849, 11.904], [6.205, 2.193, 12.365], [9.539, 8.934, 10.932], [2.608, 6.528, 8.745], [8.081, 3.896, 10.328], [9.007, 10.452, 6.165], [1.46, 3.634, 15.325], [3.21, 4.662, 10.593], [7.1, 10.517, 10.355], [0.901, 1.981, 13.443], [3.49, 7.952, 6.626], [4.706, 6.905, 12.58], [6.346, 7.271, 12.812], [8.706, 10.338, 10.612], [2.725, 3.927, 13.046], [8.546, 9.016, 5.413], [6.691, 3.025, 15.74], [6.987, 0.029, 8.765], [0.841, 7.789, 7.27], [8.214, 6.169, 5.643], [1.482, 3.083, 6.039], [4.249, 7.59, 11.181], [1.325, 3.531, 13.715], [6.249, 7.796, 6.332], [5.566, 3.624, 7.288], [2.106, 5.193, 9.544], [3.72, 7.257, 13.759], [2.478, 1.806, 9.541], [2.477, 4.132, 6.807], [10.492, 2.224, 7.982], [3.488, 1.902, 14.753], [6.047, 9.375, 10.824], [3.532, 9.848, 9.966], [4.883, 5.318, 12.42], [5.664, 2.043, 7.6], [4.088, 3.887, 6.659], [4.992, 8.235, 8.659], [2.425, 0.396, 10.413], [6.736, 4.058, 6.239], [0.648, 5.344, 10.175], [9.41, 3.754, 6.056], [3.588, 0.87, 21.38], [8.687, 0.9, 19.272], [2.175, 6.126, 21.865], [7.382, 5.708, 15.116], [10.463, 9.346, 12.182], [8.796, 2.628, 23.345], [8.798, 9.624, 23.346], [2.274, 9.674, 19.668], [1.06, 0.877, 21.58], [6.311, 4.378, 21.58], [0.738, 9.627, 23.392], [3.378, 7.976, 19.148], [10.092, 0.876, 22.972], [4.569, 3.133, 18.012], [7.379, 7.706, 17.706], [2.176, 9.626, 21.865], [6.782, 4.741, 17.474], [8.797, 6.128, 23.347], [4.814, 4.773, 15.584], [9.092, 3.97, 19.271], [10.35, 4.536, 17.84], [8.939, 0.64, 13.266], [7.869, 6.026, 19.68], [10.214, 2.39, 19.698], [1.394, 1.005, 19.146], [3.445, 4.424, 19.244], [8.839, 7.871, 21.388], [3.546, 9.624, 23.338], [8.84, 0.872, 21.389], [0.737, 2.627, 23.393], [8.128, 2.011, 14.587], [2.25, 6.114, 19.675], [9.661, 9.676, 14.49], [6.312, 0.879, 21.58], [3.586, 4.374, 21.382], [1.058, 4.376, 21.577], [4.839, 7.876, 22.967], [10.425, 7.385, 18.494], [7.428, 9.627, 21.873], [2.174, 2.627, 21.865], [7.868, 9.58, 19.809], [5.985, 2.627, 23.393], [4.92, 8.928, 18.574], [3.878, 10.043, 14.35], [2.623, 7.631, 17.22], [4.839, 0.875, 22.965], [10.092, 4.376, 22.971], [10.464, 2.734, 16.576], [0.204, 4.538, 13.099], [1.061, 7.876, 21.579], [6.312, 7.878, 21.582], [1.097, 6.202, 17.423], [4.839, 4.376, 22.966], [5.986, 6.126, 23.394], [9.048, 7.702, 14.257], [6.44, 2.46, 17.742], [9.629, 1.107, 15.675], [7.426, 2.628, 21.872], [3.544, 2.624, 23.336], [3.546, 6.128, 23.337], [0.739, 6.125, 23.392], [10.091, 7.876, 22.971], [8.664, 2.616, 17.684], [8.756, 7.88, 19.252], [3.588, 7.872, 21.38], [7.39, 2.766, 19.71], [10.241, 10.447, 18.646], [8.836, 4.375, 21.389], [7.427, 6.127, 21.874], [5.986, 9.629, 23.393], [9.416, 5.633, 14.379], [5.359, 0.794, 16.297], [1.156, 9.813, 14.721], [2.38, 2.726, 19.782], [7.082, 7.839, 14.884], [8.357, 8.013, 11.429], [1.561, 1.779, 17.333], [9.774, 4.39, 11.181], [10.454, 0.9, 11.925], [4.754, 6.124, 19.09], [0.328, 6.218, 15.62], [6.409, 6.29, 18.437], [5.928, 1.203, 13.709], [6.221, 9.513, 17.25], [3.4, 3.464, 16.222], [3.466, 8.274, 15.385], [8.539, 5.671, 12.42], [2.241, 0.556, 13.913], [2.534, 4.721, 17.484], [5.37, 8.264, 15.812], [7.057, 0.652, 18.09], [9.228, 3.633, 15.068]]}, "run_times": ["melt and quench of 2 cells with the learned potential PET-MAD, 64 runs (164 atoms): 4,152 to 5,146 s each on 4 vCPUs (AMD EPYC).", "r²SCAN relaxation, 127 runs (164 atoms): 97 to 1,127 s each on 16 vCPUs (AMD EPYC, Intel Xeon).", "HSE06 single point, 4 runs (164 atoms): 407 to 981 s each on 16 vCPUs (AMD EPYC, Intel Xeon)."]}